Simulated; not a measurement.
{"formula": "LaCoNiAs2", "space_group": "P4/nmm", "property": "optical response and colour of a metal", "method": {"name": "r²SCAN", "program": "dft", "known_error": "In our tests on 21 metals, its reflectance near 633 nm missed the measured one by 4 percentage points in the median, but by 19 to 28 in copper, TiN and AuAl₂, and in an earlier test by 38 in VN."}, "notes": ["The spectrum is that of independent particles, without local fields or spin–orbit coupling. The free electrons' damping isn't calculated, but taken as 0.1 eV. The transitions between bands are smeared by 0.1 eV, and their lifetimes, which would smooth peaks and dips, are left out.", "A reflectance is a flat surface's at normal incidence, and the colour is that of its mirror reflection in daylight. They and ε are means over polarisations. The film is free-standing and has that mean ε, and the sunlight is AM1.5G. The sphere is far smaller than the wavelength, and a value for a range is a mean over photon energy. The dip is the lowest clear local minimum from 390 to 750 nm, and its place is only rough.", "These are the figures of the magnetic order that is given, and can change much with that order. The plasma energy and colour can be far off if the moments are false. r²SCAN misplaces the f levels of La, so the transitions from or to them are unreliable.", "The lowest plasmon is taken as the first energy at which ε₁ rises through zero with an ε₂ under 2, or under 5 if that zero is sharp. The strongest peak of energy loss can lie far higher. Over 8 eV ε₁ often grazes zero, so the plasmon can be many eV wide, and another zero could have counted. Its energy hasn't been tested against measurement.", "The remaining notes are on the crystal's structure and ground state.", "r²SCAN puts the magnetic metals Cr, Fe and Co too low in energy beside many of their compounds, so one that has been made can seem unstable, most of all where that element is among its competing phases.", "r²SCAN can give a metal moments that are too large, or that the real one lacks, and can choose the wrong order."], "caution": "The crystal's structure or ground state is in some doubt; see the notes after the results.", "structure": {"origin_choice": 2, "cell": {"a": 4.23, "c": 9.474}, "sites": [["La", "2c", 0.25, 0.25, 0.2466], ["Co", "2a", 0.75, 0.25, 0], ["Ni", "2c", 0.25, 0.25, 0.6153], ["As", "2b", 0.75, 0.25, 0.5], ["As", "2c", 0.25, 0.25, 0.8747]], "relaxed_in": "r²SCAN", "starting_structure": "a calculated one from the Open Quantum Materials Database"}, "values": {"unscreened_plasma_energy_of_free_electrons_eV": 3.65, "least_unscreened_plasma_energy_over_polarisations_eV": 2.71, "polarisation_of_plasmon_and_onset": "across c", "lowest_plasmon_eV": 16.26, "interband_onset_eV": null, "reflectance_percent": {"450 nm": 43, "550 nm": 46, "633 nm": 43, "650 nm": 43}, "permittivity_at_633_nm": {"ε1": 4.9, "ε2": 14}, "dip_in_reflectance": {"wavelength_nm": 640, "reflectance_percent": 43}, "interband_ε2": {"0.5 eV": 56, "0.75 eV": 37, "1 eV": 23, "1.25 eV": 18, "1.5 eV": 16, "2 eV": 14, "3 eV": 12, "5 eV": 8.5}, "colour_CIELAB": {"L*": 73, "a*": -4, "b*": 2, "C*": 4}, "sunlight_absorbed_by_an_opaque_piece_percent": 49, "daylight_through_a_10_nm_film_percent": 29, "width_of_hyperbolic_range_eV": 0.0, "absorption_of_a_small_sphere_in_water_um2_per_um3": {"400 to 700 nm": 15, "700 to 1350 nm": 7.7}, "mean_interband_ε2_from_800_to_2500_nm": 28}, "ground_state": {"method": "r²SCAN", "program": "dft", "energy_above_hull_meV_per_atom": 44, "magnetic_order": "ferromagnetic", "kind_of_order_is_decided_in_this_method": false}, "notes_on_the_results": {"notes": ["The free electrons' plasma energy is 3.65 eV (4.0 across c and 2.7 along c). The plasmon is given for light polarised across c, where the crystal conducts best. That polarisation's ε₁ first rises through zero at 1.47 eV, but with an ε₂ of 17 that is too damped to count as a plasmon. The lowest zero that is sharp, or has little loss, is the plasmon at 16.26 eV.", "Up to 8 eV, the mean ε₂ of the transitions between bands has local peaks of 13 at 4.4 eV and 10 at 6.2 eV. For light polarised across c, the ε₂ of the transitions between bands is already over 1 at 0.3 eV, the lowest energy that is looked at, so no onset is given. A clear window, in which it stays under 1 just above the plasmon, is looked for only where the plasmon lies under 5 eV.", "At 633 nm, depending on the polarisation, it reflects 46% across c and 37% along c, a contrast of 9 points.", "The absorption of a small sphere of it in water has no strong, clear peak between 0.5 and 5 eV, but rises to 58 μm² per μm³ by 5 eV. The sphere's plasmon needs ε₁ near −3.5 and a small ε₂.", "From 5.29 eV to 5.59 eV, ε₁ is negative for one polarisation and positive for another, and that is the widest of several such stretches. But to count as hyperbolic it has to be larger in size than ε₂ in both, and no such range is 0.05 eV wide. Within that stretch it comes nearest at 5.36 eV, where ε is −0.55 + 7.7i across c and 0.76 + 6.1i along c.", "The remaining notes are on the crystal's structure and ground state.", "The magnetic order is undecided, since the lowest states are too close to rank with confidence."]}, "run_times": {"this_property": ["r²SCAN single point with independent-particle optics (10 atoms, 576 k-points, 173 bands, k·p interpolation between the k-points, spin-polarised): 82 s on 16 vCPUs (AMD EPYC)."]}}